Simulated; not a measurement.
{"formula": "C2H3Cd2N3O5S", "space_group": "C2/c", "property": "electric field gradients and quadrupole couplings", "method": {"name": "r²SCAN+rVV10", "program": "dft", "known_error": "In our tests on 74 crystals, 83 quadrupole couplings of various elements lay typically 10% from the measured ones, and within 25% four times in five, though small ones can be far off."}, "notes": ["The gradients are for atoms at rest. Vzz is the tensor's principal value of largest size. A coupling is the size of eQVzz/h, for the isotope's tabulated quadrupole moment Q (Stone, IAEA, INDC(NDS)-0833, 2021). A site's number counts its element's sites in the structure's order.", "Our tests had no ²H, and no ¹⁴N in a molecule. Where water or a CH₃, NH₃ or NH₄ group turns, a measured coupling is an average, and can be far smaller.", "The remaining notes are on the crystal's structure and ground state.", "The gap in r²SCAN+rVV10 is typically 20 to 30% too narrow, by our tests."], "caution": "Some of these results are doubtful; see the notes after them.", "structure": {"cell": {"a": 18.798, "b": 6.75, "c": 12.199, "beta": 110.74}, "sites": [["Cd", "8f", 0.0417, 0.1477, 0.3988], ["Cd", "8f", 0.1083, 0.4881, 0.7151], ["C", "8f", 0.221, 0.0668, 0.5571], ["C", "8f", 0.2285, 0.1617, 0.7252], ["O", "8f", 0.0186, 0.1703, 0.9555], ["O", "8f", 0.0213, 0.4966, 0.3862], ["O", "8f", 0.0738, 0.1914, 0.2386], ["O", "8f", 0.1032, 0.2519, 0.853], ["O", "8f", 0.1292, 0.381, 0.0488], ["N", "8f", 0.1545, 0.1488, 0.5453], ["N", "8f", 0.1593, 0.2102, 0.6545], ["N", "8f", 0.2304, 0.427, 0.3313], ["H", "8f", 0.1086, 0.0919, 0.231], ["H", "8f", 0.2339, 0.002, 0.4854], ["H", "8f", 0.25, 0.1927, 0.8179], ["S", "8f", 0.0696, 0.3261, 0.9378]], "relaxed_in": "r²SCAN+rVV10", "starting_structure": "a measured one from the Crystallography Open Database"}, "values": {"sites": {"Cd1": {"Vzz_1e21_V_per_m2": -12.4, "asymmetry": 0.97}, "Cd2": {"Vzz_1e21_V_per_m2": 7.75, "asymmetry": 0.52}, "C1": {"Vzz_1e21_V_per_m2": -1.96, "asymmetry": 0.6}, "C2": {"Vzz_1e21_V_per_m2": -2.13, "asymmetry": 0.69}, "O1": {"Vzz_1e21_V_per_m2": 13.4, "asymmetry": 0.31, "isotope": "17O", "quadrupole_coupling_size_MHz": 8.31, "highest_NQR_line_MHz": 2.45}, "O2": {"Vzz_1e21_V_per_m2": 13.7, "asymmetry": 0.3, "isotope": "17O", "quadrupole_coupling_size_MHz": 8.45, "highest_NQR_line_MHz": 2.49}, "O3": {"Vzz_1e21_V_per_m2": 11.1, "asymmetry": 0.07, "isotope": "17O", "quadrupole_coupling_size_MHz": 6.86, "highest_NQR_line_MHz": 2.06}, "O4": {"Vzz_1e21_V_per_m2": 13.0, "asymmetry": 0.29, "isotope": "17O", "quadrupole_coupling_size_MHz": 8.07, "highest_NQR_line_MHz": 2.38}, "O5": {"Vzz_1e21_V_per_m2": 13.3, "asymmetry": 0.15, "isotope": "17O", "quadrupole_coupling_size_MHz": 8.23, "highest_NQR_line_MHz": 2.46}, "N1": {"Vzz_1e21_V_per_m2": 6.47, "asymmetry": 0.77, "Vzz_axis": "at 53° to its shortest bond (to C)", "isotope": "14N", "quadrupole_coupling_size_MHz": 3.2, "highest_NQR_line_MHz": 3.01}, "N2": {"Vzz_1e21_V_per_m2": -6.96, "asymmetry": 0.94, "Vzz_axis": "at 36° to its shortest bond (to C)", "isotope": "14N", "quadrupole_coupling_size_MHz": 3.44, "highest_NQR_line_MHz": 3.39}, "N3": {"Vzz_1e21_V_per_m2": -5.17, "asymmetry": 0.45, "Vzz_axis": "at 50° to its shortest bond (to C)", "isotope": "14N", "quadrupole_coupling_size_MHz": 2.55, "highest_NQR_line_MHz": 2.2}, "H1": {"Vzz_1e21_V_per_m2": 4.37, "asymmetry": 0.0, "isotope": "2H", "quadrupole_coupling_size_MHz": 0.302, "highest_NQR_line_MHz": 0.227}, "H2": {"Vzz_1e21_V_per_m2": 2.91, "asymmetry": 0.08, "isotope": "2H", "quadrupole_coupling_size_MHz": 0.201, "highest_NQR_line_MHz": 0.155}, "H3": {"Vzz_1e21_V_per_m2": 2.86, "asymmetry": 0.07, "isotope": "2H", "quadrupole_coupling_size_MHz": 0.198, "highest_NQR_line_MHz": 0.152}, "S": {"Vzz_1e21_V_per_m2": 1.54, "asymmetry": 0.96, "isotope": "33S", "quadrupole_coupling_size_MHz": 2.58, "highest_NQR_line_MHz": 1.48}}}, "ground_state": {"method": "r²SCAN+rVV10", "program": "dft", "energy_above_hull_meV_per_atom": 175, "magnetic_order": "none"}, "notes_on_the_results": {"notes": ["By Löwdin's projections, N1's p orbital along the axis of Vzz holds 1.03 electrons, and the two across it 1.43 each on average; N2's p orbital along the axis of Vzz holds 1.53 electrons, and the two across it 1.17 each on average; N3's p orbital along the axis of Vzz holds 1.56 electrons, and the two across it 1.23 each on average. These counts move charge from anions to cations, so they compare only between sites with like neighbours, and to about 0.03 electron. In our tests such counts followed large changes of a gradient, but not always those of about 10%.", "Where the asymmetry is near 1, Vzz's sign and axis say little."]}, "run_times": {"this_property": ["r²SCAN+rVV10 single point with electric field gradients (64 atoms, 60 k-points): 36 s on 16 vCPUs (AMD EPYC).", "r²SCAN+rVV10 single point (64 atoms, 60 k-points): 53 s on 16 vCPUs (AMD EPYC).", "Together these used 24 vCPU-minutes."]}}